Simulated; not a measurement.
{"formula": "ScPd5As", "space_group": "P4/mmm", "property": "band gap", "method": {"name": "HSE06, without phonons or spin–orbit coupling", "program": "dft", "known_error": "In our tests HSE06 closed several narrow gaps, of up to 0.3 eV, and an optical one of 0.75 eV. A zero can also be false where the real crystal has a lower symmetry."}, "structure": {"cell": {"a": 4.007, "c": 6.984}, "sites": [["Sc", "1a", 0, 0, 0], ["Pd", "1c", 0.5, 0.5, 0], ["Pd", "4i", 0, 0.5, 0.2839], ["As", "1d", 0.5, 0.5, 0.5]], "relaxed_in": "r²SCAN", "starting_structure": "a calculated one from the Alexandria database"}, "values": {"band_gap_eV": 0.0}, "ground_state": {"method": "r²SCAN", "program": "dft", "energy_above_hull_meV_per_atom": 0, "band_gap_eV": 0.0, "magnetic_order": "none"}, "run_times": {"this_property": ["HSE06 single point with band energies (7 atoms, 128 k-points, bands at 6 k-points): 13 s on 16 vCPUs (AMD EPYC)."]}}